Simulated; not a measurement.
{"formula": "SiB3", "space_group": "Imma", "property": "point defect", "of": {"defect": "Ge on Si's site", "site": ["Si", "8i", 0.2315, 0.25, 0.5637]}, "method": {"name": "HSE06 supercell at one k-point, with the atoms held where r²SCAN left them after a search in PBEsol, and corrected for its size", "program": "VASP 6.6.1, with our DFT code for the band gap and the permittivities, and pydefect 0.10.1 for the correction", "known_error": "This sort of defect wasn't checked systematically, but donors' levels deeper than 0.1 eV were 0.3 eV from measured ones on average, and anion vacancies' 0.5 eV."}, "notes": ["VASP then ran HSE06 on one of the defect's structures and on the perfect cell, with the atoms held. Those are the states that were stable in r²SCAN or might become so, and the hybrid hasn't tested any other charge. The valence-band top is the perfect cell's highest level, moved by r²SCAN's step from its k-point to the true top, and the gap of 2.2 eV is HSE06's by our DFT code.", "An electron that might trap itself beside it wasn't sought. Only the nearest neighbours are listed, so longer bonds may be left out.", "The remaining notes are on the crystal's structure and ground state.", "The gap in r²SCAN is typically 20 to 30% too narrow, by our tests."], "structure": {"cell": {"a": 8.363, "b": 12.555, "c": 6.205}, "sites": [["Si", "8h", 0, 0.1545, 0.0025], ["Si", "8i", 0.2315, 0.25, 0.5637], ["B", "8h", 0, 0.0691, 0.7286], ["B", "8h", 0, 0.0744, 0.2764], ["B", "16j", 0.1107, 0.1126, 0.5027], ["B", "16j", 0.1749, 0.0016, 0.3447]], "relaxed_in": "r²SCAN", "starting_structure": "a calculated one from the Materials Project"}, "values": {"host_band_gap_eV": 2.18, "stable_charges": [0], "transition_levels": []}, "ground_state": {"method": "r²SCAN", "program": "our DFT code", "energy_above_hull_meV_per_atom": 0, "magnetic_order": "none"}, "notes_on_the_results": {"notes": ["Charges from +2 to −2 were calculated, in a supercell of 128 atoms whose images lie 10.4 Å apart. There, at one mean-value k-point, away from Γ, VASP relaxed 14 defect structures with PBEsol, and then, with r²SCAN, the best at each charge that the defect held. A relaxation stops, often at its first step in the second functional, once it is predicted to gain under 4 meV more in the first or 8 meV in the second, and that gain is counted. One that runs out of steps may have up to 50 meV left. The size correction (after Kumagai and Oba) uses a static permittivity of 8.9 to 15.3 by axis. Of two sites it is on the one that is lowest at a charge of 0, by 0.05 eV in PBEsol. Its other charges were started only there, and on another site its levels may differ.", "The defect is neutral at every Fermi level, with no level found in the gap. No positive state was found to be stable in the gap. No negative state was found to be stable in the gap.", "Counting from the valence-band top, the study from r²SCAN's energies, in the same gap, has no level in the gap.", "At a charge of 0, it has 2 B at 2.07 Å and 1 Si at 2.36 Å, where Si had 2 B at 2.03 Å and 1 Si at 2.33 Å."]}, "run_times": {"this_property": ["Our DFT code, r²SCAN single point (32 atoms, 32 k-points): 9 s on 4 vCPUs (AMD EPYC).", "Our DFT code, HSE06 single point with band energies (32 atoms, 36 k-points, bands at 2 k-points): 71 s on 16 vCPUs (AMD EPYC).", "Our DFT code, r²SCAN single point with band energies (32 atoms, 75 k-points, bands at 4 k-points): 5 s on 16 vCPUs (AMD EPYC).", "Our DFT code, r²SCAN DFPT Γ-point phonons, permittivity and Born charges with their ground state (32 atoms, 72 k-points, further k-points of its own for the field's response): 85 s on 16 vCPUs (AMD EPYC).", "pydefect, finite-size charge corrections, 12 runs: 2 to 3 s each on 4 vCPUs, summing to 29 s.", "Its runs, timed or not, include those on the perfect crystal, and the semilocal search for the defect's structures."]}}